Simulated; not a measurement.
{"formula": "Fe2CoPdN", "space_group": "P4/mmm", "property": "magnetocrystalline anisotropy and orbital moments", "method": {"name": "r²SCAN with spin–orbit coupling, in the projected form, by second variation, summed by tetrahedra, without the spins' canting", "program": "dft", "known_error": "On 20 ferromagnetic metals in our tests, given their measured structures and orders, it had the measured easy direction for 16 and the anisotropy constant within a factor of two for 10, but another order can reverse its sign. r²SCAN has no unique form for spins that can tilt. On 60 random magnets with small cells, in the DFT code but with smearing, older PAW data and coarser k-meshes, the spin–orbit part in its multicollinear form, which we trust less, differed from the projected form's by a median of 21%, and had the other sign for 6."}, "notes": ["The anisotropy is for 0 K, and includes the dipolar energy. We haven't tested the orbital moments against measurements.", "The remaining notes are on the crystal's structure and ground state.", "r²SCAN can give a metal moments that are too large, or that the real one lacks, and can choose the wrong order."], "structure": {"cell": {"a": 3.866, "c": 3.761}, "sites": [["Fe", "2e", 0, 0.5, 0.5], ["Co", "1a", 0, 0, 0], ["Pd", "1c", 0.5, 0.5, 0], ["N", "1b", 0, 0, 0.5]], "relaxed_in": "r²SCAN", "starting_structure": "a calculated one from the Open Quantum Materials Database"}, "values": {"anisotropy_constant_MJ_per_m3": -0.87, "anisotropy_energy_meV_per_magnetic_atom": -0.1, "easy_plane_at_right_angles_to": "c", "direction_is_clear_of_the_k_point_error": true, "field_that_turns_it_out_of_the_plane_T": 1.4, "spin_magnetisation_T": 1.61, "orbital_moments_μB": {"spins along c": {"Fe": 0.059, "Co": 0.077, "Pd": 0.039, "N": 0.004}, "spins along a": {"Fe": 0.057, "Co": 0.063, "Pd": 0.048, "N": 0.003}}}, "ground_state": {"method": "r²SCAN", "program": "dft", "energy_above_hull_meV_per_atom": 31, "magnetic_order": "ferromagnetic"}, "notes_on_the_results": {"notes": ["Spin–orbit coupling is added to the collinear state by second variation. In r²SCAN the spin moments within atomic spheres are Fe 2.79, Co 1.58, Pd 0.38, N 0.05 μB. The magnetic atoms are taken to be those of Fe and Co.", "The spins lie in the plane at right angles to c. Along c they cost 0.102 meV per magnetic atom more, so K = −0.87 MJ/m³, to within about 0.05 from the k-points and how they are summed.", "In meV per magnetic atom, the energy along a less that along c is made of −0.084 from spin–orbit coupling in second variation with smearing, −0.002 from removing the smearing and −0.016 from the dipolar fields between the atoms (without a sample's shape). Half the change in each element's spin–orbit energy is Fe +0.070, Co −0.061, Pd −0.093, N +0.001. That splits what two elements cause together equally between them, and would add up to the first part if second order were exact.", "Orbital moments are means over a site's atoms, projected on orthogonalised (Löwdin) atomic orbitals, in second variation, and positive where parallel to the atom's spin.", "As a magnet it has no easy axis, and so no magnetic hardness.", "The dipolar part is summed over the spin density of the run without spin–orbit coupling. It leaves out each atom's field on itself, taking an atom to be all the points that lie nearest to it. With touching spheres as the atoms, it would be −0.013 meV per magnetic atom, in place of −0.016.", "In its projected form, r²SCAN sees the spin density only along the direction that is being tested, so a tilt of the spins away from that direction has no exchange field. Symmetry lets the spins cant when they lie along some of these directions. The projected form leaves out the energy of that canting, which can exceed the whole anisotropy, and reverse its sign.", "The finest k-mesh has 5,488 points. The directions' energies are summed on it by tetrahedra, which have no smearing but converge more slowly with the k-mesh. The density, the spin and orbital moments and the elements' shares have a Gaussian smearing of 0.1 eV. The PAW data and the cutoff, of 561 eV, are the defaults of the DFT code."]}, "run_times": {"this_property": ["r²SCAN single point (5 atoms, 686 k-points, spin-polarised): 11 s on 4 vCPUs (Intel Xeon).", "NumPy and SciPy, dipolar sum over the spin density: 2 s on 4 vCPUs (Intel Xeon).", "r²SCAN single point with force-theorem magnetic anisotropy, continued from the converged state (5 atoms, 686 k-points, 5,488-point k-mesh for the non-self-consistent bands, spin-polarised): 91 s on 4 vCPUs (Intel Xeon).", "Together these used 6.9 vCPU-minutes."]}}